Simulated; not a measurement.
{"material": "amorphous As₁₇Se₅₃Te₃₀", "family": "selector and phase-change alloys", "design": {"base": "Se", "second": "Te", "second_percent": 30, "third": "As", "third_percent": 17, "fourth": null, "fourth_percent": 0}, "nominal_atomic_percent": {"As": 17.0, "Se": 53.0, "Te": 30.0}, "method": "One cell of this glass, which learned potentials quenched from the melt and DFT then relaxed. One cell's values scatter about the glass's. The melts were cooled under a load, which was chosen to bring six trial glasses near their measured densities. So fast a quench leaves more disorder than a real glass has, and the composition may really crystallise or unmix. VASP then calculated the cells in r²SCAN+rVV10 at one k-point, without spin. A cell counts as relaxed if no force is over 0.15 eV/Å. A learned potential proposes how the ions follow a strain or a field, and directions in which it slides are pinned. That can leave one cell's modulus a fifth too high. The moduli are Voigt's averages, an upper bound. Neighbours are counted within 0.4 Å of the sum of their covalent radii but not across four-membered rings, and their means are over the atoms. The mean bond length averages each kind of bond's median. The formation energy is from the elements' crystals and molecules, whose runs had their own cutoff and k-meshes, with no correction. The electrons' responses are plain r²SCAN's. The spectrum is of independent electrons on a finer mesh, with the empty bands raised by HSE06's shift. Tauc's line is fitted where α is 100,000 to 400,000 per cm. The index is at 1550 nm, from that spectrum alone. The index leaves out the defects' absorption, below the Tauc gap or under 0.25 eV in r²SCAN. A nearly gapless cell's index can be a fifth from the others'.", "check_against_measurements": {"summary": "Against measurements on chalcogenide films and glasses, this method's mean error, and its root-mean-square error in a change, were: density 3% low and 4% (32 cases, and 1 with no value); Young's modulus 14% low and 20% (32 cases); index 7% high and 11% (18 cases); dielectric constant κ 4% high and 24% (8 cases, and 2 with no value); Tauc gap 22% low and 29% (27 cases). Over amorphous materials of all sorts, they were 1% high and 2% for 50 bond lengths, and 1% high and 13% for 53 coordination numbers. Between like materials the Tauc gap did no better than predicting no change. There were too few cases to judge dielectric constant κ. No formation energy or thermal conductivity was compared.", "properties": {"density": {"bar": "met", "least_change_taken_as_resolved": "10%"}, "Young's modulus": {"bar": "missed, with an error in a change of 20%, against a bar of 13% and 44% for predicting no change", "least_change_taken_as_resolved": "22%"}, "refractive index": {"bar": "missed, with an error in a change of 11%, against a bar of 3.5% and 22% for predicting no change", "least_change_taken_as_resolved": "13%"}, "mean bond length": {"bar": "missed, with an error in a change of 2.7% among films, against a bar of 2% and 22% for predicting no change", "least_change_taken_as_resolved": "4%"}, "mean coordination number": {"bar": "missed, with an error in a change of 13% (15% among films), against a bar of 10% and 69% for predicting no change", "least_change_taken_as_resolved": "17%"}}, "failed": {"Tauc gap, between like materials": "an error in a change of 29%, against a bar of 9% and 24% for predicting no change"}}, "atoms_in_the_cell": {"As": 16, "Se": 51, "Te": 29}, "density_g_per_cm3": 4.851, "youngs_modulus_gpa": 14.803, "mean_coordination": 2.25, "mean_bond_length_angstrom": 2.53, "formation_energy_ev_per_atom": 0.056, "bulk_modulus_gpa": 12.762, "shear_modulus_gpa": 5.664, "failures": [], "structure_from_the_learned_potential": {"cubic_cell_side_angstrom": 14.415, "positions_angstrom": {"As": [[4.665, 10.74, 1.32], [6.978, 1.64, 10.414], [9.778, 10.074, 6.095], [14.154, 8.37, 13.547], [7.286, 4.885, 13.217], [3.621, 9.299, 9.55], [1.416, 12.283, 3.145], [0.35, 9.289, 10.466], [14.242, 6.036, 1.556], [12.141, 0.032, 2.119], [0.714, 10.297, 5.822], [4.988, 3.012, 0.052], [3.412, 2.805, 7.427], [10.125, 12.973, 4.943], [5.682, 6.563, 9.006], [12.922, 2.582, 0.011]], "Se": [[12.983, 13.176, 0.222], [5.14, 12.117, 13.763], [6.927, 1.283, 7.976], [10.854, 1.476, 0.645], [1.419, 7.702, 11.972], [2.928, 0.684, 8.418], [4.521, 5.575, 5.235], [10.668, 4.382, 4.743], [7.261, 5.707, 1.117], [10.85, 0.821, 5.378], [0.284, 2.275, 10.529], [13.417, 5.375, 12.174], [1.831, 5.563, 0.394], [2.746, 12.25, 11.436], [5.112, 9.501, 11.452], [9.548, 5.166, 1.356], [9.222, 0.946, 10.966], [11.149, 10.63, 8.991], [3.394, 5.86, 9.442], [12.945, 3.994, 1.95], [10.291, 7.571, 10.197], [7.556, 10.879, 6.54], [6.96, 10.744, 2.148], [12.606, 14.387, 8.717], [10.391, 12.867, 2.543], [10.151, 10.615, 13.818], [10.956, 6.642, 3.853], [1.241, 3.945, 7.418], [12.762, 9.354, 11.8], [5.783, 14.038, 10.941], [7.218, 2.505, 13.699], [12.872, 9.725, 5.023], [9.625, 9.678, 3.71], [3.372, 13.085, 5.202], [1.717, 9.913, 3.669], [4.555, 8.604, 0.271], [5.193, 8.619, 7.88], [14.272, 0.522, 12.072], [1.08, 10.301, 14.225], [13.997, 12.969, 4.444], [3.973, 11.007, 6.109], [9.367, 7.717, 6.647], [8.066, 4.417, 10.078], [1.483, 1.469, 2.075], [4.899, 4.988, 12.983], [13.862, 7.915, 8.71], [11.735, 3.768, 12.688], [14.307, 2.589, 6.004], [6.332, 7.483, 11.177], [3.985, 3.597, 9.658], [8.494, 8.135, 8.785]], "Te": [[3.504, 1.538, 12.863], [12.206, 4.036, 6.671], [6.301, 3.457, 4.64], [3.541, 4.976, 2.906], [7.432, 3.738, 7.275], [0.308, 12.759, 10.877], [7.096, 13.431, 0.27], [10.467, 6.634, 13.866], [0.914, 6.095, 3.992], [3.568, 11.851, 8.821], [9.661, 12.824, 10.089], [1.094, 3.845, 12.478], [3.358, 2.122, 3.826], [13.846, 11.127, 1.539], [10.452, 5.063, 9.77], [12.69, 12.073, 7.602], [6.783, 12.404, 9.173], [7.503, 13.209, 5.09], [7.109, 8.606, 3.625], [8.486, 11.005, 11.854], [1.411, 8.003, 7.076], [5.434, 0.447, 2.136], [1.392, 14.172, 6.503], [4.363, 7.821, 2.724], [2.669, 14.27, 0.497], [8.716, 8.688, 0.23], [7.836, 1.248, 3.382], [12.955, 7.155, 5.433], [10.255, 0.834, 7.942]]}}, "structure_relaxed_by_dft": {"cubic_cell_side_angstrom": 14.511, "positions_angstrom": {"As": [[4.62, 10.649, 1.517], [6.914, 1.471, 10.733], [10.193, 10.048, 6.088], [14.113, 8.668, 13.403], [7.457, 5.05, 13.108], [3.441, 9.313, 9.476], [1.603, 12.103, 3.159], [0.12, 9.574, 10.214], [14.001, 6.356, 1.786], [12.411, 14.442, 2.084], [0.245, 10.227, 5.684], [5.313, 3.181, 0.22], [3.291, 2.807, 7.606], [10.351, 13.06, 4.81], [5.777, 6.533, 8.937], [13.277, 2.749, 14.508]], "Se": [[13.358, 13.242, 0.206], [4.939, 12.099, 14.055], [7.115, 0.945, 8.36], [11.317, 1.445, 0.533], [1.158, 7.888, 11.761], [2.723, 0.702, 8.533], [4.423, 5.892, 5.363], [10.723, 4.198, 4.738], [7.569, 5.971, 0.925], [11.416, 0.678, 5.294], [0.023, 2.413, 10.223], [13.135, 5.51, 12.217], [1.368, 5.989, 0.282], [2.738, 12.06, 11.493], [4.577, 8.829, 11.575], [9.847, 5.274, 1.134], [9.101, 0.808, 11.591], [10.602, 10.684, 8.796], [3.527, 5.861, 9.493], [12.666, 4.311, 1.728], [10.34, 7.401, 10.352], [7.964, 10.965, 6.637], [6.737, 11.419, 2.458], [12.836, 14.141, 8.765], [10.567, 12.93, 2.404], [10.32, 10.523, 14.259], [11.195, 6.364, 3.723], [1.202, 4.128, 7.237], [12.802, 9.887, 11.757], [5.627, 14.028, 11.269], [7.572, 2.771, 13.916], [12.864, 9.266, 4.448], [9.424, 9.587, 3.697], [3.668, 13.169, 5.248], [1.951, 9.858, 4.012], [5.055, 8.546, 0.477], [5.009, 8.53, 7.845], [0.304, 0.909, 12.114], [1.22, 10.296, 14.235], [14.24, 12.769, 4.44], [4.434, 11.173, 6.235], [9.712, 7.672, 6.596], [8.114, 4.295, 9.851], [1.69, 2.01, 2.208], [5.087, 5.033, 12.983], [13.598, 8.073, 8.635], [11.919, 3.579, 12.668], [14.324, 2.564, 6.106], [6.536, 7.731, 10.95], [3.893, 3.573, 9.847], [8.754, 7.964, 8.716]], "Te": [[3.594, 1.912, 13.221], [12.197, 3.956, 6.755], [5.361, 3.725, 4.405], [3.201, 5.228, 1.898], [7.404, 3.394, 7.546], [0.426, 13.076, 11.201], [7.089, 13.341, 0.102], [10.777, 7.681, 0.131], [0.917, 5.829, 3.945], [3.763, 11.914, 8.932], [9.571, 12.95, 10.657], [0.875, 4.526, 11.179], [3.17, 1.991, 4.352], [14.115, 11.133, 1.478], [10.585, 4.856, 10.013], [12.904, 11.56, 8.273], [6.597, 12.246, 9.687], [7.854, 13.871, 5.088], [7.024, 9.722, 4.5], [8.559, 10.945, 12.438], [1.117, 8.026, 7.061], [5.789, 0.619, 1.929], [1.547, 13.981, 6.511], [4.729, 7.323, 3.018], [2.663, 0.202, 0.659], [8.14, 8.584, 0.356], [8.059, 1.463, 3.283], [13.132, 6.846, 5.428], [10.666, 0.406, 7.737]]}}, "run_times": ["melt and quench on a learned NEP in LAMMPS, and an anneal on PET-MAD-S 1.6, 6 runs (96 to 104 atoms): 769 to 1,441 s each on 4 vCPUs (AMD EPYC, Intel Xeon).", "r²SCAN+rVV10 relaxation in VASP, 6 runs (96 to 104 atoms): 1,260 to 3,983 s each on 16 vCPUs (AMD EPYC).", "r²SCAN response to a field in VASP, 2 runs (96 atoms): 3,469 to 6,059 s each on 16 vCPUs (AMD EPYC).", "r²SCAN+rVV10 force constants in VASP, with no result: 439 s on 16 vCPUs (AMD EPYC).", "r²SCAN+rVV10 elastic constants in VASP, 5 runs (96 to 104 atoms): 1,358 to 2,271 s each on 16 vCPUs (AMD EPYC, Intel Xeon).", "HSE06 levels in VASP, 3 runs (96 to 104 atoms): 206 to 250 s each on 16 vCPUs (AMD EPYC, Intel Xeon).", "r²SCAN optical spectrum in VASP, 3 runs (96 to 104 atoms): 526 to 984 s each on 16 vCPUs (AMD EPYC).", "r²SCAN+rVV10 force constants in VASP (96 atoms): 771 s on 16 vCPUs (AMD EPYC).", "r²SCAN response to a field in VASP, with no result: 114 s on 16 vCPUs (AMD EPYC)."]}